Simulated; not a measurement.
{"film": "amorphous In–Ga–Zn oxide (In:Ga:Zn = 5:1:6)", "defect": "none", "method": "Plane-wave PAW DFT in VASP 6.6.1, with the potentials In_d, Ga_d_GW, Zn, O and H, at 450 eV, in a periodic amorphous cell of about 72 metal atoms, made self-consistent at the one k-point (¼, ¼, ¼). Each run begins with a rough one in PBEsol, which in a charged cell gives a BRMIX warning, as it starts from neutral atoms. Every run is a single point at a structure that r²SCAN relaxed in our DFT code, in a cell that a learned potential had quenched. The O K edge is the absorption of X-rays by one O's 1s electron, in the dipole approximation, as the mean of three polarisations. The cell is made self-consistent, without spin, with a whole 1s electron or half of one taken from that O and from the cell, in the meta-GGA r²SCAN or LAK. With that density held, the empty levels are found at four special k-points. A line's energy is its level, plus the cost in total energy of the whole hole in the same functional, plus one constant for each method, which puts crystalline ZnO's highest peak at 537.6 eV, the median of seven published spectra, which span 1.1 eV. Lines are Gaussians, 1 eV wide at half height, and there are no vibrations or excitations of a second electron. Everything is for 528 to 548 eV. The edge is where the cross-section first reaches 0.25 Mb, the mean energy is weighted by it, and a peak is a maximum that stands out by 3% of the highest. An initial-state shift is the depth of r²SCAN's 1s level with no hole, less the mean in the perfect cell. The O were drawn at random. In, Ga and Zn count as bonded to O within 2.65, 2.35 and 2.5 Å, and to H within 2.45, 2.2 and 2.25, and H to O within 1.3.", "film's_making": "The film is modelled by 7 cubic, periodic and stoichiometric cells of 162 atoms, with no surface and no hydrogen of their own. A learned potential cooled each from a melt, at 10 K/ps from 1,900 to 700 K, at no pressure. 1 more of this film's cells was dropped for beginning to crystallise. r²SCAN relaxed the cells to zero pressure, though a cube keeps a shear stress of about 1 GPa, and aged them: it put a vacancy (neutral, and +2) or a proton at each O, or a hydride beside each metal atom, relaxed, undid that and relaxed again, and kept any form that was over 0.04 eV lower with no O–O or metal–metal bond. A wider search can still find lower ones. A sputtered or ALD film isn't made so, and its structure may differ.", "known_errors": "At three sites in r²SCAN with a whole hole, a 3×3×3 mesh in place of the four k-points changed the cross-section by 1% on average, and moved the edge and peaks by at most 0.1 eV, though a faint peak can come or go. No larger cell was tried, and no second code has repeated a spectrum.", "lab_check": "Six measured peaks of crystalline β-Ga₂O₃, In₂O₃ and Mg(OH)₂ were compared with our nearest ones. On the scale that we had fixed beforehand, from the highest peaks of ZnO and MgO, r²SCAN's with a whole hole were 1.0 eV off on average, or 30% of the peaks' spacing, which misses our bar of 15%. That matched different peaks of MgO, so after seeing the spectra we set the scale here on ZnO alone. On it the miss is 0.5 eV (15%) with a whole hole in either functional, which is no fresh test. Half a hole does as well on the oxides, but gives no separate first peak in the hydroxide. The heights weren't checked, and we found no measured spectrum of a film like these or of a defect.", "series": "O K edges: perfect cells of amorphous In–Ga–Zn oxide (In:Ga:Zn = 5:1:6)", "cell": {"name": "cell 1", "atoms": "In30 Ga6 Zn36 O90", "side_Å": 12.66, "film's_density_g/cm³": 6.14}, "atoms": [{"O": "atom 132", "neighbours_(and_how_many_O_each_metal_has)": "In at 2.13 Å (6 O), In at 2.17 Å (5 O), In at 2.18 Å (5 O), In at 2.23 Å (6 O)", "initial-state_shift_in_r²SCAN_eV": 0.12, "cross-section_in_Mb_at_every_0.5_eV_from_528_eV": {"r²SCAN, whole hole": "0.00 0.00 0.00 0.00 0.00 0.01 0.05 0.15 0.34 0.64 0.91 1.00 0.97 0.85 0.69 0.57 0.54 0.59 0.67 0.74 0.83 0.93 0.87 0.78 0.71 0.60 0.49 0.43 0.38 0.33 0.29 0.28 0.26 0.25 0.25 0.25 0.26 0.28 0.28 0.27 0.29"}, "peaks_in_eV_(and_Mb)": {"r²SCAN, whole hole": "533.5 (1.01), 538.5 (0.93)", "r²SCAN, half a hole": "534.1 (1.00), 538.7 (1.11)", "LAK, whole hole": "533.5 (0.95), 538.6 (0.89)"}, "edge_eV": {"r²SCAN, whole hole": 531.8, "r²SCAN, half a hole": 531.58, "LAK, whole hole": 531.79}, "mean_energy_eV": {"r²SCAN, whole hole": 538.16, "r²SCAN, half a hole": 538.34, "LAK, whole hole": 538.18}}, {"O": "atom 98", "neighbours_(and_how_many_O_each_metal_has)": "Zn at 1.99 Å (4 O), Zn at 2.05 Å (4 O), In at 2.12 Å (5 O), In at 2.20 Å (6 O)", "initial-state_shift_in_r²SCAN_eV": 0.23, "cross-section_in_Mb_at_every_0.5_eV_from_528_eV": {"r²SCAN, whole hole": "0.00 0.00 0.00 0.00 0.00 0.01 0.04 0.12 0.28 0.55 0.85 1.04 1.15 1.17 0.95 0.73 0.57 0.48 0.48 0.55 0.67 0.76 0.69 0.61 0.59 0.58 0.55 0.54 0.46 0.38 0.35 0.36 0.37 0.35 0.33 0.34 0.35 0.35 0.35 0.37 0.38"}, "peaks_in_eV_(and_Mb)": {"r²SCAN, whole hole": "534.3 (1.19), 538.5 (0.76)", "r²SCAN, half a hole": "534.4 (1.24), 538.4 (0.87), 541.1 (0.74)", "LAK, whole hole": "534.2 (1.19), 538.4 (0.72)"}, "edge_eV": {"r²SCAN, whole hole": 531.92, "r²SCAN, half a hole": 531.76, "LAK, whole hole": 531.86}, "mean_energy_eV": {"r²SCAN, whole hole": 538.46, "r²SCAN, half a hole": 538.6, "LAK, whole hole": 538.42}}, {"O": "atom 135", "neighbours_(and_how_many_O_each_metal_has)": "Zn at 1.91 Å (4 O), Zn at 1.95 Å (4 O), Zn at 1.96 Å (5 O), Zn at 2.34 Å (5 O)", "initial-state_shift_in_r²SCAN_eV": -0.48, "cross-section_in_Mb_at_every_0.5_eV_from_528_eV": {"r²SCAN, whole hole": "0.00 0.00 0.00 0.00 0.01 0.04 0.10 0.20 0.33 0.48 0.61 0.74 1.00 1.13 0.96 0.83 0.82 0.76 0.72 0.70 0.65 0.64 0.63 0.57 0.47 0.41 0.41 0.42 0.39 0.36 0.41 0.46 0.49 0.47 0.45 0.46 0.46 0.40 0.33 0.30 0.30"}, "peaks_in_eV_(and_Mb)": {"r²SCAN, whole hole": "534.4 (1.14), 544.0 (0.49)", "r²SCAN, half a hole": "534.6 (1.16), 545.5 (0.60)", "LAK, whole hole": "534.3 (1.04), 544.0 (0.48)"}, "edge_eV": {"r²SCAN, whole hole": 531.69, "r²SCAN, half a hole": 531.61, "LAK, whole hole": 531.56}, "mean_energy_eV": {"r²SCAN, whole hole": 538.59, "r²SCAN, half a hole": 538.82, "LAK, whole hole": 538.51}}, {"O": "atom 109", "neighbours_(and_how_many_O_each_metal_has)": "Zn at 1.96 Å (5 O), Zn at 2.05 Å (4 O), In at 2.16 Å (6 O), In at 2.24 Å (5 O)", "initial-state_shift_in_r²SCAN_eV": -0.12, "cross-section_in_Mb_at_every_0.5_eV_from_528_eV": {"r²SCAN, whole hole": "0.00 0.00 0.00 0.00 0.01 0.03 0.11 0.26 0.43 0.57 0.70 0.84 0.93 0.86 0.70 0.61 0.60 0.60 0.62 0.68 0.85 0.95 0.82 0.68 0.61 0.57 0.49 0.44 0.41 0.38 0.35 0.33 0.33 0.34 0.37 0.39 0.40 0.37 0.33 0.33 0.35"}, "peaks_in_eV_(and_Mb)": {"r²SCAN, whole hole": "534.0 (0.93), 538.4 (0.96), 545.9 (0.40)", "r²SCAN, half a hole": "533.9 (1.03), 538.2 (1.08), 545.5 (0.47)", "LAK, whole hole": "534.0 (0.90), 538.4 (0.90), 545.9 (0.39)"}, "edge_eV": {"r²SCAN, whole hole": 531.47, "r²SCAN, half a hole": 531.24, "LAK, whole hole": 531.4}, "mean_energy_eV": {"r²SCAN, whole hole": 538.53, "r²SCAN, half a hole": 538.67, "LAK, whole hole": 538.51}}, {"O": "atom 120", "neighbours_(and_how_many_O_each_metal_has)": "Ga at 1.89 Å (4 O), Zn at 2.04 Å (4 O), In at 2.13 Å (6 O), In at 2.44 Å (6 O)", "initial-state_shift_in_r²SCAN_eV": 0.4, "cross-section_in_Mb_at_every_0.5_eV_from_528_eV": {"r²SCAN, whole hole": "0.00 0.00 0.00 0.00 0.00 0.00 0.02 0.07 0.19 0.38 0.60 0.85 1.02 1.02 0.95 0.85 0.79 0.83 0.91 0.90 0.81 0.77 0.74 0.69 0.61 0.48 0.38 0.35 0.34 0.33 0.34 0.37 0.36 0.36 0.36 0.34 0.32 0.30 0.29 0.27 0.28"}, "peaks_in_eV_(and_Mb)": {"r²SCAN, whole hole": "534.2 (1.04), 537.2 (0.92), 543.6 (0.37)", "r²SCAN, half a hole": "534.3 (1.02), 537.2 (1.10)", "LAK, whole hole": "534.2 (1.01), 537.2 (0.90), 543.6 (0.37)"}, "edge_eV": {"r²SCAN, whole hole": 532.16, "r²SCAN, half a hole": 532.01, "LAK, whole hole": 532.14}, "mean_energy_eV": {"r²SCAN, whole hole": 538.41, "r²SCAN, half a hole": 538.67, "LAK, whole hole": 538.39}}, {"O": "atom 133", "neighbours_(and_how_many_O_each_metal_has)": "Zn at 1.93 Å (4 O), Zn at 1.94 Å (5 O), Zn at 1.94 Å (4 O), Zn at 2.10 Å (5 O)", "initial-state_shift_in_r²SCAN_eV": -0.14, "cross-section_in_Mb_at_every_0.5_eV_from_528_eV": {"r²SCAN, whole hole": "0.00 0.00 0.00 0.00 0.00 0.01 0.03 0.08 0.16 0.26 0.37 0.52 0.70 0.96 1.20 1.22 1.00 0.88 0.98 1.10 1.01 0.73 0.57 0.54 0.52 0.48 0.44 0.42 0.45 0.44 0.38 0.34 0.31 0.29 0.28 0.29 0.31 0.32 0.34 0.36 0.39"}, "peaks_in_eV_(and_Mb)": {"r²SCAN, whole hole": "535.3 (1.25), 537.6 (1.11)", "r²SCAN, half a hole": "535.3 (1.22), 537.6 (1.37), 541.8 (0.62)", "LAK, whole hole": "535.2 (1.24), 537.6 (1.05)"}, "edge_eV": {"r²SCAN, whole hole": 532.46, "r²SCAN, half a hole": 532.45, "LAK, whole hole": 532.42}, "mean_energy_eV": {"r²SCAN, whole hole": 538.58, "r²SCAN, half a hole": 538.9, "LAK, whole hole": 538.53}}, {"O": "atom 96", "neighbours_(and_how_many_O_each_metal_has)": "Zn at 2.05 Å (4 O), In at 2.08 Å (5 O), In at 2.17 Å (6 O), In at 2.18 Å (6 O)", "initial-state_shift_in_r²SCAN_eV": 0.0, "cross-section_in_Mb_at_every_0.5_eV_from_528_eV": {"r²SCAN, whole hole": "0.00 0.00 0.00 0.00 0.01 0.04 0.10 0.21 0.33 0.45 0.57 0.73 0.87 0.87 0.70 0.56 0.65 0.81 0.95 1.00 0.93 0.86 0.81 0.77 0.68 0.59 0.54 0.48 0.39 0.31 0.27 0.26 0.25 0.26 0.25 0.24 0.25 0.28 0.29 0.30 0.33"}, "peaks_in_eV_(and_Mb)": {"r²SCAN, whole hole": "534.2 (0.89), 537.4 (1.00)", "r²SCAN, half a hole": "534.2 (0.86), 537.5 (1.15)", "LAK, whole hole": "534.3 (0.87), 537.4 (0.96)"}, "edge_eV": {"r²SCAN, whole hole": 531.66, "r²SCAN, half a hole": 531.42, "LAK, whole hole": 531.65}, "mean_energy_eV": {"r²SCAN, whole hole": 538.31, "r²SCAN, half a hole": 538.52, "LAK, whole hole": 538.33}}, {"O": "atom 143", "neighbours_(and_how_many_O_each_metal_has)": "In at 2.06 Å (6 O), In at 2.07 Å (5 O), Zn at 2.25 Å (5 O), In at 2.27 Å (6 O)", "initial-state_shift_in_r²SCAN_eV": -0.48, "cross-section_in_Mb_at_every_0.5_eV_from_528_eV": {"r²SCAN, whole hole": "0.00 0.00 0.00 0.00 0.01 0.04 0.11 0.20 0.30 0.39 0.57 0.82 0.99 0.93 0.74 0.63 0.59 0.61 0.67 0.76 0.90 0.94 0.91 0.94 0.91 0.74 0.54 0.40 0.34 0.32 0.33 0.31 0.28 0.24 0.21 0.20 0.20 0.20 0.22 0.25 0.26"}, "peaks_in_eV_(and_Mb)": {"r²SCAN, whole hole": "534.1 (0.99), 538.4 (0.95), 539.6 (0.95)", "r²SCAN, half a hole": "534.0 (0.98), 539.7 (1.27)", "LAK, whole hole": "534.1 (0.99), 538.3 (0.91), 539.7 (0.91)"}, "edge_eV": {"r²SCAN, whole hole": 531.74, "r²SCAN, half a hole": 531.56, "LAK, whole hole": 531.82}, "mean_energy_eV": {"r²SCAN, whole hole": 538.21, "r²SCAN, half a hole": 538.45, "LAK, whole hole": 538.22}}], "mean_spectrum_of_those_atoms": {"cross-section_in_Mb_at_every_0.5_eV_from_528_eV": {"r²SCAN, whole hole": "0.00 0.00 0.00 0.00 0.01 0.02 0.07 0.16 0.30 0.46 0.65 0.82 0.95 0.97 0.86 0.75 0.70 0.69 0.75 0.80 0.83 0.82 0.75 0.70 0.64 0.56 0.48 0.43 0.39 0.36 0.34 0.34 0.33 0.32 0.31 0.31 0.32 0.31 0.30 0.31 0.32", "r²SCAN, half a hole": "0.00 0.00 0.00 0.01 0.02 0.06 0.13 0.22 0.33 0.46 0.63 0.80 0.94 0.97 0.90 0.83 0.78 0.79 0.86 0.95 1.00 0.98 0.96 0.93 0.85 0.74 0.65 0.58 0.51 0.46 0.43 0.41 0.40 0.38 0.37 0.38 0.37 0.35 0.34 0.35 0.37", "LAK, whole hole": "0.00 0.00 0.00 0.00 0.01 0.03 0.08 0.17 0.31 0.47 0.64 0.81 0.94 0.95 0.84 0.73 0.67 0.67 0.72 0.77 0.80 0.78 0.72 0.66 0.61 0.54 0.47 0.42 0.39 0.35 0.33 0.33 0.33 0.31 0.31 0.31 0.31 0.30 0.30 0.30 0.32"}, "peaks_in_eV_(and_Mb)": {"r²SCAN, whole hole": "534.3 (0.98), 538.2 (0.84)", "r²SCAN, half a hole": "534.3 (0.98), 538.0 (1.00)", "LAK, whole hole": "534.3 (0.96), 538.1 (0.80)"}, "edge_eV": {"r²SCAN, whole hole": 531.84, "r²SCAN, half a hole": 531.66, "LAK, whole hole": 531.81}, "mean_energy_eV": {"r²SCAN, whole hole": 538.41, "r²SCAN, half a hole": 538.62, "LAK, whole hole": 538.39}}, "run_times": ["r²SCAN ground state, with core levels and field gradients, in VASP (162 atoms): 756 s on 16 vCPUs (AMD EPYC).", "r²SCAN single point with a core hole, and its absorption at that density, in VASP, 8 runs (162 atoms): 1,239 to 2,880 s each on 16 vCPUs (AMD EPYC, Intel Xeon).", "r²SCAN single point with half a core hole, and its absorption at that density, in VASP, 8 runs (162 atoms): 1,279 to 2,309 s each on 16 vCPUs (AMD EPYC, Intel Xeon).", "LAK single point with a core hole, and its absorption at that density, in VASP, 8 runs (162 atoms): 1,450 to 2,780 s each on 16 vCPUs (AMD EPYC, Intel Xeon).", "LAK ground state, with core levels and field gradients, in VASP (162 atoms): 500 s on 16 vCPUs (AMD EPYC)."]}